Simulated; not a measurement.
{"formula": "Hf2NbGa", "space_group": "P4/mmm", "property": "optical response and colour of a metal", "method": {"name": "r²SCAN", "program": "dft", "known_error": "In our tests on 21 metals, its reflectance near 633 nm missed the measured one by 4 percentage points in the median, but by 19 to 28 in copper, TiN and AuAl₂, and in an earlier test by 38 in VN."}, "notes": ["The spectrum is that of independent particles, without local fields or spin–orbit coupling. The free electrons' damping isn't calculated, but taken as 0.1 eV. The transitions between bands are smeared by 0.1 eV, and their lifetimes, which would smooth peaks and dips, are left out.", "A reflectance is a flat surface's at normal incidence, and the colour is that of its mirror reflection in daylight. They and ε are means over polarisations. The film is free-standing and has that mean ε, and the sunlight is AM1.5G. The sphere is far smaller than the wavelength, and a value for a range is a mean over photon energy. The dip is the lowest clear local minimum from 390 to 750 nm, and its place is only rough.", "The lowest plasmon is taken as the first energy at which ε₁ rises through zero with an ε₂ under 2, or under 5 if that zero is sharp. The strongest peak of energy loss can lie far higher. Over 8 eV ε₁ often grazes zero, so the plasmon can be many eV wide, and another zero could have counted. Its energy hasn't been tested against measurement."], "values": {"unscreened_plasma_energy_of_free_electrons_eV": 4.82, "least_unscreened_plasma_energy_over_polarisations_eV": 3.18, "polarisation_of_plasmon_and_onset": "across c", "lowest_plasmon_eV": 18.05, "interband_onset_eV": null, "reflectance_percent": {"450 nm": 49, "550 nm": 48, "633 nm": 51, "650 nm": 52}, "permittivity_at_633_nm": {"ε1": 2.3, "ε2": 19}, "dip_in_reflectance": {"wavelength_nm": 560, "reflectance_percent": 47}, "interband_ε2": {"0.5 eV": 47, "0.75 eV": 31, "1 eV": 27, "1.25 eV": 21, "1.5 eV": 19, "2 eV": 18, "3 eV": 18, "5 eV": 12}, "colour_CIELAB": {"L*": 75, "a*": 2, "b*": -1, "C*": 3}, "sunlight_absorbed_by_an_opaque_piece_percent": 43, "daylight_through_a_10_nm_film_percent": 25, "width_of_hyperbolic_range_eV": 0.0, "absorption_of_a_small_sphere_in_water_um2_per_um3": {"400 to 700 nm": 12, "700 to 1350 nm": 5.9}, "mean_interband_ε2_from_800_to_2500_nm": 27}, "structure": {"cell": {"a": 3.458, "c": 6.396}, "sites": [["Hf", "2g", 0, 0, 0.2506], ["Nb", "1c", 0.5, 0.5, 0], ["Ga", "1d", 0.5, 0.5, 0.5]], "relaxed_in": "r²SCAN", "starting_structure": "a calculated one from the Alexandria database"}, "ground_state": {"method": "r²SCAN", "program": "dft", "energy_above_hull_meV_per_atom": 92, "magnetic_order": "none"}, "notes_on_the_results": {"notes": ["The free electrons' plasma energy is 4.82 eV (5.5 across c and 3.2 along c). The plasmon is given for light polarised across c, where the crystal conducts best. That polarisation's ε₁ first rises through zero at 1.72 eV, but with an ε₂ of 17 that is too damped to count as a plasmon. The lowest zero that is sharp, or has little loss, is the plasmon at 18.05 eV.", "For light polarised across c, the ε₂ of the transitions between bands is already over 1 at 0.3 eV, the lowest energy that is looked at, so no onset is given. A clear window, in which it stays under 1 just above the plasmon, is looked for only where the plasmon lies under 5 eV.", "At 633 nm, depending on the polarisation, it reflects 50% across c and 53% along c, a contrast of 3 points.", "The absorption of a small sphere of it in water has no strong, clear peak between 0.5 and 5 eV, but rises to 46 μm² per μm³ by 5 eV. The sphere's plasmon needs ε₁ near −3.5 and a small ε₂.", "From 0.97 eV to 1.72 eV, ε₁ is negative for one polarisation and positive for another, and that is the widest of several such stretches. But to count as hyperbolic it has to be larger in size than ε₂ in both, and no such range is 0.05 eV wide. Within that stretch it comes nearest at 1.25 eV, where ε is −14 + 25i across c and 11 + 18i along c."]}, "run_times": {"this_property": ["r²SCAN single point with independent-particle optics (4 atoms, 810 k-points, 405-point k-mesh for the optics, 78 bands, k·p interpolation between the k-points): 33 s on 4 vCPUs (AMD EPYC)."]}}